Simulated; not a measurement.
{"material": "amorphous Hf₀.₅Sc₀.₅O₁.₂₇N₀.₃₂ on GaN", "family": "amorphous insulators on GaN and silicon carbide", "design": {"channel": "GaN", "host": "Sc", "guest": "Hf", "share": 0.5, "nitrogen": 0.2}, "what": "one periodic stack of amorphous Hf₀.₅Sc₀.₅O₁.₂₇N₀.₃₂ and GaN(0001), with two interfaces", "formula": "Ga120Hf21Sc21H18N135O60", "method": "Quenched from the melt with the learned potential PET-MAD, and partly relaxed in r²SCAN with the channel's inner planes held. The barriers use this stack's line-up, HSE06 edges for the channel, and dielectric-dependent PBE0 edges for the vibrating glass. The channel is two mirrored halves, whose backs are capped with hydrogen and face each other across a gap.", "check_against_measurements": {"summary": "Barriers for holes were compared with 18 photoemission values from three groups, mostly of simple oxides on GaN. A change of insulator within one group's values was 0.63 eV off, against 1.03 eV for predicting no change, but among the metal oxides alone it was hardly better than predicting no change. Barriers for electrons failed the same check (1.6 eV off, no better than no change), and oxynitrides, the interface's own dipole and the other properties are unchecked.", "properties": {"barrier for holes": {"bar": "missed, with an error in a change of 0.63 eV, where 0.5 was allowed and predicting no change gives 1.03", "least_change_taken_as_resolved": "0.65 eV"}}, "failed": {"barrier for electrons": "an error in a change of 1.63 eV, against a bar of 0.50 and 1.60 for predicting no change"}}, "known_limit": "Against 12 measured cases on GaN and SiC, ten of this method's conduction edges were within about 0.8 eV, as often high as low. MgO's was about 3 eV too low, and that of an oxide of Al and Ti 1.5 eV too high. So a change in the barrier for electrons between insulators was no better than predicting none.", "caveats": ["By our own rule, a cell is partly crystallised if its cations' strongest Bragg peak is over half a perfect crystal's. Glassy ones have 0.15 to 0.4 of it, and some lie between.", "The hybrid's gaps of these glasses can miss those of real films by about 2 eV either way. Silica's is 9.9 eV against a measured 8.9 (Afanas'ev and Stesmans, 2000), and MgO's barriers on GaN are 2.3 eV for holes and 0.1 for electrons, against a measured 1.2 and 2.8 (Supardan and colleagues, 2019)."], "against_photoemission": "This very pair wasn't compared. In the check's HfO₂ on GaN, the barrier for holes is 0.31 eV above the median of 2 series of measurements (whose values span 1.3 eV). Nitrogen moves the valence edge, and this design may miss by another amount.", "quench_ps": 13.8, "partly_crystallised": false, "strongest_bragg_peak_of_the_cations": 0.321, "barriers_ev": {"electrons": 1.364, "holes": 0.198}, "r2scan_gap_at_one_k_point_ev": 1.862, "largest_force_left_ev_angstrom": 0.124, "structure_from_learned_potential": {"lattice_angstrom": [[9.567, 5.524, 0.0], [-9.567, 5.524, 0.0], [0.0, 0.0, 44.655]], "sites_fractional": [["Ga", 0.0, 0.5032, 0.6289], ["Ga", 0.1643, 0.8299, 0.6271], ["Ga", 0.9968, 0.0012, 0.6276], ["Ga", 0.1608, 0.3299, 0.6293], ["Ga", 0.3294, 0.6639, 0.6262], ["Ga", 0.3304, 0.1698, 0.6277], ["Ga", 0.4986, 0.4994, 0.6277], ["Ga", 0.662, 0.8336, 0.6279], ["Ga", 0.4981, 0.0028, 0.6263], ["Ga", 0.6684, 0.3386, 0.6302], ["Ga", 0.8292, 0.6667, 0.6276], ["Ga", 0.8279, 0.1638, 0.6289], ["N", 0.1641, 0.6649, 0.6128], ["N", 0.3286, 0.0006, 0.6142], ["N", 0.1633, 0.1663, 0.6136], ["N", 0.3291, 0.4953, 0.6139], ["N", 0.4953, 0.8335, 0.6132], ["N", 0.5006, 0.3345, 0.6138], ["N", 0.6631, 0.6676, 0.6138], ["N", 0.8292, 0.9997, 0.614], ["N", 0.6672, 0.1711, 0.6138], ["N", 0.8343, 0.5026, 0.6141], ["N", 0.9981, 0.8341, 0.6141], ["N", 0.9956, 0.3325, 0.6154], ["Ga", 0.1659, 0.666, 0.5695], ["Ga", 0.3326, 0.0002, 0.5701], ["Ga", 0.1664, 0.1669, 0.57], ["Ga", 0.3326, 0.4986, 0.5701], ["Ga", 0.4996, 0.8334, 0.5697], ["Ga", 0.5008, 0.3336, 0.5703], ["Ga", 0.6662, 0.6668, 0.57], ["Ga", 0.8328, 0.0002, 0.5701], ["Ga", 0.6675, 0.1681, 0.5702], ["Ga", 0.8334, 0.4999, 0.5704], ["Ga", 0.9997, 0.8333, 0.5702], ["Ga", 0.9995, 0.3332, 0.5708], ["N", 0.0, 0.5, 0.5558], ["N", 0.1667, 0.8333, 0.5558], ["N", 0.0, 0.0, 0.5558], ["N", 0.1667, 0.3333, 0.5558], ["N", 0.3333, 0.6667, 0.5558], ["N", 0.3333, 0.1667, 0.5558], ["N", 0.5, 0.5, 0.5558], ["N", 0.6667, 0.8333, 0.5558], ["N", 0.5, 0.0, 0.5558], ["N", 0.6667, 0.3333, 0.5558], ["N", 0.8333, 0.6667, 0.5558], ["N", 0.8333, 0.1667, 0.5558], ["Ga", 0.0, 0.5, 0.512], ["Ga", 0.1667, 0.8333, 0.512], ["Ga", 0.0, 0.0, 0.512], ["Ga", 0.1667, 0.3333, 0.512], ["Ga", 0.3333, 0.6667, 0.512], ["Ga", 0.3333, 0.1667, 0.512], ["Ga", 0.5, 0.5, 0.512], ["Ga", 0.6667, 0.8333, 0.512], ["Ga", 0.5, 0.0, 0.512], ["Ga", 0.6667, 0.3333, 0.512], ["Ga", 0.8333, 0.6667, 0.512], ["Ga", 0.8333, 0.1667, 0.512], ["N", 0.1667, 0.6667, 0.4977], ["N", 0.3333, 1.0, 0.4977], ["N", 0.1667, 0.1667, 0.4977], ["N", 0.3333, 0.5, 0.4977], ["N", 0.5, 0.8333, 0.4977], ["N", 0.5, 0.3333, 0.4977], ["N", 0.6667, 0.6667, 0.4977], ["N", 0.8333, 1.0, 0.4977], ["N", 0.6667, 0.1667, 0.4977], ["N", 0.8333, 0.5, 0.4977], ["N", 0.0, 0.8333, 0.4977], ["N", 1.0, 0.3333, 0.4977], ["Ga", 0.1667, 0.6667, 0.4538], ["Ga", 0.3333, 1.0, 0.4538], ["Ga", 0.1667, 0.1667, 0.4538], ["Ga", 0.3333, 0.5, 0.4538], ["Ga", 0.5, 0.8333, 0.4538], ["Ga", 0.5, 0.3333, 0.4538], ["Ga", 0.6667, 0.6667, 0.4538], ["Ga", 0.8333, 1.0, 0.4538], ["Ga", 0.6667, 0.1667, 0.4538], ["Ga", 0.8333, 0.5, 0.4538], ["Ga", 0.0, 0.8333, 0.4538], ["Ga", 1.0, 0.3333, 0.4538], ["N", 0.0, 0.5, 0.4395], ["N", 0.1667, 0.8333, 0.4395], ["N", 0.0, 0.0, 0.4395], ["N", 0.1667, 0.3333, 0.4395], ["N", 0.3333, 0.6667, 0.4395], ["N", 0.3333, 0.1667, 0.4395], ["N", 0.5, 0.5, 0.4395], ["N", 0.6667, 0.8333, 0.4395], ["N", 0.5, 0.0, 0.4395], ["N", 0.6667, 0.3333, 0.4395], ["N", 0.8333, 0.6667, 0.4395], ["N", 0.8333, 0.1667, 0.4395], ["Ga", 0.0, 0.5, 0.3957], ["Ga", 0.1667, 0.8333, 0.3957], ["Ga", 0.0, 0.0, 0.3957], ["Ga", 0.1667, 0.3333, 0.3957], ["Ga", 0.3333, 0.6667, 0.3957], ["Ga", 0.3333, 0.1667, 0.3957], ["Ga", 0.5, 0.5, 0.3957], ["Ga", 0.6667, 0.8333, 0.3957], ["Ga", 0.5, 0.0, 0.3957], ["Ga", 0.6667, 0.3333, 0.3957], ["Ga", 0.8333, 0.6667, 0.3957], ["Ga", 0.8333, 0.1667, 0.3957], ["N", 0.1667, 0.6667, 0.3813], ["N", 0.3333, 1.0, 0.3813], ["N", 0.1667, 0.1667, 0.3813], ["N", 0.3333, 0.5, 0.3813], ["N", 0.5, 0.8333, 0.3813], ["N", 0.5, 0.3333, 0.3813], ["N", 0.6667, 0.6667, 0.3813], ["N", 0.8333, 1.0, 0.3813], ["N", 0.6667, 0.1667, 0.3813], ["N", 0.8333, 0.5, 0.3813], ["N", 0.0, 0.8333, 0.3813], ["N", 1.0, 0.3333, 0.3813], ["H", 0.3333, 1.0, 0.3585], ["H", 0.1667, 0.1667, 0.3585], ["H", 0.3333, 0.5, 0.3585], ["H", 0.5, 0.8333, 0.3585], ["H", 0.6667, 0.6667, 0.3585], ["H", 0.6667, 0.1667, 0.3585], ["H", 0.8333, 0.5, 0.3585], ["H", 0.0, 0.8333, 0.3585], ["H", 1.0, 0.3333, 0.3585], ["Ga", 0.0044, 0.5029, 0.9982], ["Ga", 0.1699, 0.835, 0.0072], ["Ga", 0.0029, 0.0026, 0.9998], ["Ga", 0.1684, 0.3319, 0.0004], ["Ga", 0.3419, 0.6731, 0.0004], ["Ga", 0.3363, 0.1736, 0.9979], ["Ga", 0.5069, 0.5047, 0.9991], ["Ga", 0.6711, 0.8374, 0.9992], ["Ga", 0.5058, 0.0021, 0.9995], ["Ga", 0.671, 0.3366, 0.001], ["Ga", 0.8371, 0.6677, 0.0011], ["Ga", 0.8398, 0.1719, 0.9997], ["N", 0.1731, 0.6694, 0.0148], ["N", 0.3383, 0.0047, 0.0127], ["N", 0.1691, 0.1674, 0.0151], ["N", 0.3377, 0.5029, 0.0131], ["N", 0.5054, 0.8375, 0.0144], ["N", 0.5042, 0.337, 0.0143], ["N", 0.6718, 0.6721, 0.0143], ["N", 0.836, 0.0022, 0.0137], ["N", 0.6687, 0.1683, 0.0143], ["N", 0.8383, 0.5021, 0.0147], ["N", 0.003, 0.8355, 0.0147], ["N", 0.0047, 0.3379, 0.0145], ["Ga", 0.167, 0.6648, 0.0589], ["Ga", 0.3361, 0.003, 0.0583], ["Ga", 0.1671, 0.1669, 0.0582], ["Ga", 0.334, 0.4999, 0.0577], ["Ga", 0.5011, 0.834, 0.0582], ["Ga", 0.5006, 0.3341, 0.0579], ["Ga", 0.6668, 0.6673, 0.058], ["Ga", 0.8334, 0.0004, 0.0577], ["Ga", 0.6675, 0.1671, 0.0581], ["Ga", 0.8342, 0.4999, 0.0582], ["Ga", 0.9988, 0.8338, 0.0591], ["Ga", 0.0006, 0.3338, 0.0579], ["N", 0.0, 0.5, 0.0725], ["N", 0.1667, 0.8333, 0.0725], ["N", 0.0, 0.0, 0.0725], ["N", 0.1667, 0.3333, 0.0725], ["N", 0.3333, 0.6667, 0.0725], ["N", 0.3333, 0.1667, 0.0725], ["N", 0.5, 0.5, 0.0725], ["N", 0.6667, 0.8333, 0.0725], ["N", 0.5, 0.0, 0.0725], ["N", 0.6667, 0.3333, 0.0725], ["N", 0.8333, 0.6667, 0.0725], ["N", 0.8333, 0.1667, 0.0725], ["Ga", 0.0, 0.5, 0.1163], ["Ga", 0.1667, 0.8333, 0.1163], ["Ga", 0.0, 0.0, 0.1163], ["Ga", 0.1667, 0.3333, 0.1163], ["Ga", 0.3333, 0.6667, 0.1163], ["Ga", 0.3333, 0.1667, 0.1163], ["Ga", 0.5, 0.5, 0.1163], ["Ga", 0.6667, 0.8333, 0.1163], ["Ga", 0.5, 0.0, 0.1163], ["Ga", 0.6667, 0.3333, 0.1163], ["Ga", 0.8333, 0.6667, 0.1163], ["Ga", 0.8333, 0.1667, 0.1163], ["N", 0.1667, 0.6667, 0.1307], ["N", 0.3333, 1.0, 0.1307], ["N", 0.1667, 0.1667, 0.1307], ["N", 0.3333, 0.5, 0.1307], ["N", 0.5, 0.8333, 0.1307], ["N", 0.5, 0.3333, 0.1307], ["N", 0.6667, 0.6667, 0.1307], ["N", 0.8333, 1.0, 0.1307], ["N", 0.6667, 0.1667, 0.1307], ["N", 0.8333, 0.5, 0.1307], ["N", 0.0, 0.8333, 0.1307], ["N", 1.0, 0.3333, 0.1307], ["Ga", 0.1667, 0.6667, 0.1745], ["Ga", 0.3333, 1.0, 0.1745], ["Ga", 0.1667, 0.1667, 0.1745], ["Ga", 0.3333, 0.5, 0.1745], ["Ga", 0.5, 0.8333, 0.1745], ["Ga", 0.5, 0.3333, 0.1745], ["Ga", 0.6667, 0.6667, 0.1745], ["Ga", 0.8333, 1.0, 0.1745], ["Ga", 0.6667, 0.1667, 0.1745], ["Ga", 0.8333, 0.5, 0.1745], ["Ga", 0.0, 0.8333, 0.1745], ["Ga", 1.0, 0.3333, 0.1745], ["N", 0.0, 0.5, 0.1888], ["N", 0.1667, 0.8333, 0.1888], ["N", 0.0, 0.0, 0.1888], ["N", 0.1667, 0.3333, 0.1888], ["N", 0.3333, 0.6667, 0.1888], ["N", 0.3333, 0.1667, 0.1888], ["N", 0.5, 0.5, 0.1888], ["N", 0.6667, 0.8333, 0.1888], ["N", 0.5, 0.0, 0.1888], ["N", 0.6667, 0.3333, 0.1888], ["N", 0.8333, 0.6667, 0.1888], ["N", 0.8333, 0.1667, 0.1888], ["Ga", 0.0, 0.5, 0.2326], ["Ga", 0.1667, 0.8333, 0.2326], ["Ga", 0.0, 0.0, 0.2326], ["Ga", 0.1667, 0.3333, 0.2326], ["Ga", 0.3333, 0.6667, 0.2326], ["Ga", 0.3333, 0.1667, 0.2326], ["Ga", 0.5, 0.5, 0.2326], ["Ga", 0.6667, 0.8333, 0.2326], ["Ga", 0.5, 0.0, 0.2326], ["Ga", 0.6667, 0.3333, 0.2326], ["Ga", 0.8333, 0.6667, 0.2326], ["Ga", 0.8333, 0.1667, 0.2326], ["N", 0.1667, 0.6667, 0.247], ["N", 0.3333, 1.0, 0.247], ["N", 0.1667, 0.1667, 0.247], ["N", 0.3333, 0.5, 0.247], ["N", 0.5, 0.8333, 0.247], ["N", 0.5, 0.3333, 0.247], ["N", 0.6667, 0.6667, 0.247], ["N", 0.8333, 1.0, 0.247], ["N", 0.6667, 0.1667, 0.247], ["N", 0.8333, 0.5, 0.247], ["N", 0.0, 0.8333, 0.247], ["N", 1.0, 0.3333, 0.247], ["H", 0.3333, 1.0, 0.2698], ["H", 0.1667, 0.1667, 0.2698], ["H", 0.3333, 0.5, 0.2698], ["H", 0.5, 0.8333, 0.2698], ["H", 0.6667, 0.6667, 0.2698], ["H", 0.6667, 0.1667, 0.2698], ["H", 0.8333, 0.5, 0.2698], ["H", 0.0, 0.8333, 0.2698], ["H", 1.0, 0.3333, 0.2698], ["O", 0.3647, 0.8622, 0.9], ["Hf", 0.3868, 0.0474, 0.8837], ["Sc", 0.7109, 0.6932, 0.9344], ["O", 0.6867, 0.8036, 0.7781], ["Sc", 0.0144, 0.8732, 0.8747], ["O", 0.6559, 0.008, 0.9045], ["O", 0.837, 0.3389, 0.903], ["Hf", 0.6869, 0.3525, 0.8806], ["O", 0.493, 0.507, 0.6699], ["O", 0.2326, 0.216, 0.7862], ["O", 0.3756, 0.5182, 0.7887], ["O", 0.635, 0.6673, 0.7228], ["Hf", 0.9422, 0.5895, 0.8282], ["N", 0.024, 0.5283, 0.9567], ["Sc", 0.4154, 0.8746, 0.8138], ["N", 0.0739, 0.3733, 0.7847], ["O", 0.7654, 0.4039, 0.7293], ["Hf", 0.2228, 0.7013, 0.8737], ["Sc", 0.4942, 0.6772, 0.7591], ["O", 0.1465, 0.2993, 0.6708], ["O", 0.5929, 0.146, 0.8592], ["O", 0.1438, 0.6836, 0.8016], ["Hf", 0.7153, 0.0324, 0.859], ["Sc", 0.6983, 0.6813, 0.8689], ["O", 0.8872, 0.0531, 0.7893], ["N", 0.1695, 0.2265, 0.726], ["Sc", 0.4813, 0.6655, 0.6919], ["Hf", 0.2259, 0.3763, 0.7585], ["O", 0.819, 0.1515, 0.6723], ["O", 0.4484, 0.0781, 0.7892], ["N", 0.3361, 0.2012, 0.957], ["Hf", 0.493, 0.3505, 0.9321], ["O", 0.0722, 0.2153, 0.8979], ["O", 0.0483, 0.7108, 0.8699], ["O", 0.5556, 0.3526, 0.7908], ["O", 0.8915, 0.6876, 0.7244], ["Sc", 0.0187, 0.3524, 0.8799], ["O", 0.5213, 0.5327, 0.8477], ["O", 0.7384, 0.8689, 0.8494], ["O", 0.1918, 0.821, 0.7242], ["O", 0.0109, 0.5065, 0.6717], ["Hf", 0.6802, 0.1631, 0.935], ["N", 0.5334, 0.2072, 0.9092], ["O", 0.9014, 0.1945, 0.849], ["O", 0.7794, 0.9866, 0.7251], ["N", 0.6882, 0.5113, 0.9037], ["O", 0.899, 0.5388, 0.7837], ["Hf", 0.047, 0.7209, 0.7615], ["Hf", 0.2022, 0.1916, 0.8683], ["O", 0.9868, 0.995, 0.669], ["Hf", 0.6268, 0.9859, 0.6963], ["O", 0.1629, 0.3284, 0.9584], ["N", 0.735, 0.2266, 0.7768], ["Hf", 0.9194, 0.3844, 0.7601], ["Sc", 0.4953, 0.1848, 0.6901], ["Sc", 0.2552, 0.0434, 0.8141], ["O", 0.3565, 0.3536, 0.9008], ["O", 0.3534, 0.6868, 0.9578], ["Sc", 0.6221, 0.2108, 0.8154], ["Sc", 0.815, 0.8193, 0.7433], ["O", 0.5258, 0.9952, 0.9572], ["Hf", 0.7047, 0.5289, 0.7026], ["Hf", 0.3217, 0.3474, 0.6955], ["N", 0.2043, 0.5355, 0.8968], ["Sc", 0.8538, 0.8705, 0.8115], ["N", 0.2013, 0.0422, 0.8962], ["Hf", 0.1792, 0.6628, 0.6961], ["Hf", 0.1543, 0.1577, 0.9361], ["O", 0.6801, 0.3397, 0.9582], ["Hf", 0.5766, 0.2628, 0.7532], ["Sc", 0.8538, 0.511, 0.9384], ["O", 0.0136, 0.0067, 0.9591], ["O", 0.4376, 0.8163, 0.7119], ["Sc", 0.4282, 0.3901, 0.8158], ["O", 0.5112, 0.033, 0.667], ["N", 0.0712, 0.0353, 0.8372], ["O", 0.0554, 0.5021, 0.8463], ["O", 0.8427, 0.6654, 0.9596], ["N", 0.4634, 0.8407, 0.7716], ["N", 0.5789, 0.0959, 0.7267], ["Hf", 0.5089, 0.8268, 0.9301], ["O", 0.0662, 0.5655, 0.7348], ["O", 0.303, 0.9297, 0.8437], ["Sc", 0.1805, 0.0716, 0.7492], ["O", 0.8476, 0.8034, 0.8997], ["O", 0.9331, 0.808, 0.778], ["O", 0.6311, 0.8359, 0.6686], ["O", 0.8579, 0.7154, 0.8386], ["O", 0.3667, 0.1181, 0.7333], ["O", 0.0053, 0.9621, 0.7237], ["Sc", 0.0351, 0.1984, 0.8141], ["Sc", 0.9995, 0.8307, 0.6894], ["N", 0.6241, 0.005, 0.8182], ["O", 0.8229, 0.6744, 0.6691], ["O", 0.3507, 0.6938, 0.8423], ["O", 0.5411, 0.693, 0.9017], ["O", 0.5416, 0.5215, 0.9579], ["N", 0.3434, 0.5164, 0.7247], ["O", 0.2191, 0.3666, 0.8427], ["O", 0.1443, 0.7955, 0.6685], ["O", 0.2027, 0.9234, 0.7746], ["O", 0.7646, 0.4114, 0.8383], ["Hf", 0.6905, 0.0148, 0.7754], ["O", 0.9406, 0.2787, 0.7235], ["Sc", 0.3798, 0.5248, 0.8784], ["Sc", 0.2022, 0.5376, 0.8141], ["Sc", 0.8471, 0.3412, 0.692], ["O", 0.832, 0.1828, 0.9592], ["O", 0.31, 0.6414, 0.6673], ["O", 0.6554, 0.8237, 0.9569], ["Sc", 0.1826, 0.5088, 0.9423], ["Hf", 0.9802, 0.1274, 0.7026], ["N", 0.6811, 0.3569, 0.6725], ["Hf", 0.3852, 0.9391, 0.7449], ["O", 0.3765, 0.2118, 0.8435], ["O", 0.3411, 0.1966, 0.6692], ["O", 0.5165, 0.3639, 0.7188]]}, "structure_after_r2scan": {"lattice_angstrom": [[9.567, 5.524, 0.0], [-9.567, 5.524, 0.0], [0.0, 0.0, 44.655]], "sites_fractional": [["Ga", 0.9989, 0.5012, 0.629], ["Ga", 0.1629, 0.8279, 0.6273], ["Ga", 0.9957, 0.9991, 0.6279], ["Ga", 0.1594, 0.3276, 0.6295], ["Ga", 0.3281, 0.6618, 0.6266], ["Ga", 0.3295, 0.1678, 0.6279], ["Ga", 0.4969, 0.4973, 0.6279], ["Ga", 0.6604, 0.8314, 0.6283], ["Ga", 0.4973, 0.0013, 0.6267], ["Ga", 0.6673, 0.3365, 0.6306], ["Ga", 0.8277, 0.6644, 0.6279], ["Ga", 0.8265, 0.1616, 0.6292], ["N", 0.1631, 0.6631, 0.6129], ["N", 0.3277, 0.9988, 0.6143], ["N", 0.1623, 0.1644, 0.6137], ["N", 0.3277, 0.4934, 0.614], ["N", 0.4941, 0.8319, 0.6135], ["N", 0.4995, 0.3328, 0.6139], ["N", 0.6619, 0.6658, 0.614], ["N", 0.8279, 0.9976, 0.6142], ["N", 0.6661, 0.1689, 0.6139], ["N", 0.8334, 0.5011, 0.6142], ["N", 0.9967, 0.8319, 0.6142], ["N", 0.9945, 0.3306, 0.6154], ["Ga", 0.1659, 0.6659, 0.5697], ["Ga", 0.3326, 0.0001, 0.5703], ["Ga", 0.1664, 0.1667, 0.5702], ["Ga", 0.3325, 0.4984, 0.5703], ["Ga", 0.4995, 0.8333, 0.57], ["Ga", 0.5008, 0.3335, 0.5705], ["Ga", 0.6661, 0.6666, 0.5703], ["Ga", 0.8325, 0.0, 0.5704], ["Ga", 0.6675, 0.168, 0.5705], ["Ga", 0.8333, 0.4998, 0.5706], ["Ga", 0.9994, 0.8332, 0.5704], ["Ga", 0.9993, 0.333, 0.571], ["N", 0.0, 0.5, 0.5558], ["N", 0.1667, 0.8333, 0.5558], ["N", 0.0, 0.0, 0.5558], ["N", 0.1667, 0.3333, 0.5558], ["N", 0.3333, 0.6667, 0.5558], ["N", 0.3333, 0.1667, 0.5558], ["N", 0.5, 0.5, 0.5558], ["N", 0.6667, 0.8333, 0.5558], ["N", 0.5, 0.0, 0.5558], ["N", 0.6667, 0.3333, 0.5558], ["N", 0.8333, 0.6667, 0.5558], ["N", 0.8333, 0.1667, 0.5558], ["Ga", 0.0, 0.5, 0.512], ["Ga", 0.1667, 0.8333, 0.512], ["Ga", 0.0, 0.0, 0.512], ["Ga", 0.1667, 0.3333, 0.512], ["Ga", 0.3333, 0.6667, 0.512], ["Ga", 0.3333, 0.1667, 0.512], ["Ga", 0.5, 0.5, 0.512], ["Ga", 0.6667, 0.8333, 0.512], ["Ga", 0.5, 0.0, 0.512], ["Ga", 0.6667, 0.3333, 0.512], ["Ga", 0.8333, 0.6667, 0.512], ["Ga", 0.8333, 0.1667, 0.512], ["N", 0.1667, 0.6667, 0.4977], ["N", 0.3333, 1.0, 0.4977], ["N", 0.1667, 0.1667, 0.4977], ["N", 0.3333, 0.5, 0.4977], ["N", 0.5, 0.8333, 0.4977], ["N", 0.5, 0.3333, 0.4977], ["N", 0.6667, 0.6667, 0.4977], ["N", 0.8333, 1.0, 0.4977], ["N", 0.6667, 0.1667, 0.4977], ["N", 0.8333, 0.5, 0.4977], ["N", 0.0, 0.8333, 0.4977], ["N", 1.0, 0.3333, 0.4977], ["Ga", 0.1667, 0.6667, 0.4538], ["Ga", 0.3333, 1.0, 0.4538], ["Ga", 0.1667, 0.1667, 0.4538], ["Ga", 0.3333, 0.5, 0.4538], ["Ga", 0.5, 0.8333, 0.4538], ["Ga", 0.5, 0.3333, 0.4538], ["Ga", 0.6667, 0.6667, 0.4538], ["Ga", 0.8333, 1.0, 0.4538], ["Ga", 0.6667, 0.1667, 0.4538], ["Ga", 0.8333, 0.5, 0.4538], ["Ga", 0.0, 0.8333, 0.4538], ["Ga", 1.0, 0.3333, 0.4538], ["N", 0.0, 0.5, 0.4395], ["N", 0.1667, 0.8333, 0.4395], ["N", 0.0, 0.0, 0.4395], ["N", 0.1667, 0.3333, 0.4395], ["N", 0.3333, 0.6667, 0.4395], ["N", 0.3333, 0.1667, 0.4395], ["N", 0.5, 0.5, 0.4395], ["N", 0.6667, 0.8333, 0.4395], ["N", 0.5, 0.0, 0.4395], ["N", 0.6667, 0.3333, 0.4395], ["N", 0.8333, 0.6667, 0.4395], ["N", 0.8333, 0.1667, 0.4395], ["Ga", 0.0, 0.5, 0.3957], ["Ga", 0.1667, 0.8333, 0.3957], ["Ga", 0.0, 0.0, 0.3957], ["Ga", 0.1667, 0.3333, 0.3957], ["Ga", 0.3333, 0.6667, 0.3957], ["Ga", 0.3333, 0.1667, 0.3957], ["Ga", 0.5, 0.5, 0.3957], ["Ga", 0.6667, 0.8333, 0.3957], ["Ga", 0.5, 0.0, 0.3957], ["Ga", 0.6667, 0.3333, 0.3957], ["Ga", 0.8333, 0.6667, 0.3957], ["Ga", 0.8333, 0.1667, 0.3957], ["N", 0.1667, 0.6667, 0.3813], ["N", 0.3333, 1.0, 0.3813], ["N", 0.1667, 0.1667, 0.3813], ["N", 0.3333, 0.5, 0.3813], ["N", 0.5, 0.8333, 0.3813], ["N", 0.5, 0.3333, 0.3813], ["N", 0.6667, 0.6667, 0.3813], ["N", 0.8333, 1.0, 0.3813], ["N", 0.6667, 0.1667, 0.3813], ["N", 0.8333, 0.5, 0.3813], ["N", 0.0, 0.8333, 0.3813], ["N", 1.0, 0.3333, 0.3813], ["H", 0.3333, 1.0, 0.3585], ["H", 0.1667, 0.1667, 0.3585], ["H", 0.3333, 0.5, 0.3585], ["H", 0.5, 0.8333, 0.3585], ["H", 0.6667, 0.6667, 0.3585], ["H", 0.6667, 0.1667, 0.3585], ["H", 0.8333, 0.5, 0.3585], ["H", 0.0, 0.8333, 0.3585], ["H", 1.0, 0.3333, 0.3585], ["Ga", 0.0041, 0.5017, 0.9984], ["Ga", 0.1696, 0.8341, 0.0064], ["Ga", 0.0028, 0.0019, 0.9999], ["Ga", 0.1681, 0.3309, 0.0004], ["Ga", 0.3415, 0.6723, 0.0001], ["Ga", 0.3358, 0.1727, 0.9976], ["Ga", 0.5071, 0.5036, 0.9989], ["Ga", 0.6708, 0.836, 0.9988], ["Ga", 0.506, 0.0011, 0.9993], ["Ga", 0.6706, 0.3352, 0.0008], ["Ga", 0.8366, 0.6663, 0.0008], ["Ga", 0.8396, 0.1709, 0.9998], ["N", 0.1734, 0.6692, 0.0148], ["N", 0.3383, 0.0035, 0.0128], ["N", 0.169, 0.1668, 0.0152], ["N", 0.3379, 0.5023, 0.0131], ["N", 0.5055, 0.8365, 0.0144], ["N", 0.5041, 0.3361, 0.0143], ["N", 0.6717, 0.6711, 0.0143], ["N", 0.8355, 0.0011, 0.0138], ["N", 0.6686, 0.1674, 0.0144], ["N", 0.8377, 0.501, 0.0148], ["N", 0.0028, 0.8344, 0.0147], ["N", 0.0046, 0.3366, 0.0148], ["Ga", 0.1671, 0.665, 0.0587], ["Ga", 0.336, 0.0028, 0.058], ["Ga", 0.1671, 0.167, 0.0581], ["Ga", 0.3341, 0.4998, 0.0574], ["Ga", 0.5011, 0.8339, 0.058], ["Ga", 0.5006, 0.334, 0.0576], ["Ga", 0.6668, 0.6673, 0.0578], ["Ga", 0.8332, 0.0002, 0.0576], ["Ga", 0.6673, 0.1671, 0.0579], ["Ga", 0.8339, 0.4998, 0.0581], ["Ga", 0.9988, 0.8336, 0.0588], ["Ga", 0.0005, 0.3336, 0.0579], ["N", 0.0, 0.5, 0.0725], ["N", 0.1667, 0.8333, 0.0725], ["N", 0.0, 0.0, 0.0725], ["N", 0.1667, 0.3333, 0.0725], ["N", 0.3333, 0.6667, 0.0725], ["N", 0.3333, 0.1667, 0.0725], ["N", 0.5, 0.5, 0.0725], ["N", 0.6667, 0.8333, 0.0725], ["N", 0.5, 0.0, 0.0725], ["N", 0.6667, 0.3333, 0.0725], ["N", 0.8333, 0.6667, 0.0725], ["N", 0.8333, 0.1667, 0.0725], ["Ga", 0.0, 0.5, 0.1163], ["Ga", 0.1667, 0.8333, 0.1163], ["Ga", 0.0, 0.0, 0.1163], ["Ga", 0.1667, 0.3333, 0.1163], ["Ga", 0.3333, 0.6667, 0.1163], ["Ga", 0.3333, 0.1667, 0.1163], ["Ga", 0.5, 0.5, 0.1163], ["Ga", 0.6667, 0.8333, 0.1163], ["Ga", 0.5, 0.0, 0.1163], ["Ga", 0.6667, 0.3333, 0.1163], ["Ga", 0.8333, 0.6667, 0.1163], ["Ga", 0.8333, 0.1667, 0.1163], ["N", 0.1667, 0.6667, 0.1307], ["N", 0.3333, 1.0, 0.1307], ["N", 0.1667, 0.1667, 0.1307], ["N", 0.3333, 0.5, 0.1307], ["N", 0.5, 0.8333, 0.1307], ["N", 0.5, 0.3333, 0.1307], ["N", 0.6667, 0.6667, 0.1307], ["N", 0.8333, 1.0, 0.1307], ["N", 0.6667, 0.1667, 0.1307], ["N", 0.8333, 0.5, 0.1307], ["N", 0.0, 0.8333, 0.1307], ["N", 1.0, 0.3333, 0.1307], ["Ga", 0.1667, 0.6667, 0.1745], ["Ga", 0.3333, 1.0, 0.1745], ["Ga", 0.1667, 0.1667, 0.1745], ["Ga", 0.3333, 0.5, 0.1745], ["Ga", 0.5, 0.8333, 0.1745], ["Ga", 0.5, 0.3333, 0.1745], ["Ga", 0.6667, 0.6667, 0.1745], ["Ga", 0.8333, 1.0, 0.1745], ["Ga", 0.6667, 0.1667, 0.1745], ["Ga", 0.8333, 0.5, 0.1745], ["Ga", 0.0, 0.8333, 0.1745], ["Ga", 1.0, 0.3333, 0.1745], ["N", 0.0, 0.5, 0.1888], ["N", 0.1667, 0.8333, 0.1888], ["N", 0.0, 0.0, 0.1888], ["N", 0.1667, 0.3333, 0.1888], ["N", 0.3333, 0.6667, 0.1888], ["N", 0.3333, 0.1667, 0.1888], ["N", 0.5, 0.5, 0.1888], ["N", 0.6667, 0.8333, 0.1888], ["N", 0.5, 0.0, 0.1888], ["N", 0.6667, 0.3333, 0.1888], ["N", 0.8333, 0.6667, 0.1888], ["N", 0.8333, 0.1667, 0.1888], ["Ga", 0.0, 0.5, 0.2326], ["Ga", 0.1667, 0.8333, 0.2326], ["Ga", 0.0, 0.0, 0.2326], ["Ga", 0.1667, 0.3333, 0.2326], ["Ga", 0.3333, 0.6667, 0.2326], ["Ga", 0.3333, 0.1667, 0.2326], ["Ga", 0.5, 0.5, 0.2326], ["Ga", 0.6667, 0.8333, 0.2326], ["Ga", 0.5, 0.0, 0.2326], ["Ga", 0.6667, 0.3333, 0.2326], ["Ga", 0.8333, 0.6667, 0.2326], ["Ga", 0.8333, 0.1667, 0.2326], ["N", 0.1667, 0.6667, 0.247], ["N", 0.3333, 1.0, 0.247], ["N", 0.1667, 0.1667, 0.247], ["N", 0.3333, 0.5, 0.247], ["N", 0.5, 0.8333, 0.247], ["N", 0.5, 0.3333, 0.247], ["N", 0.6667, 0.6667, 0.247], ["N", 0.8333, 1.0, 0.247], ["N", 0.6667, 0.1667, 0.247], ["N", 0.8333, 0.5, 0.247], ["N", 0.0, 0.8333, 0.247], ["N", 1.0, 0.3333, 0.247], ["H", 0.3333, 1.0, 0.2698], ["H", 0.1667, 0.1667, 0.2698], ["H", 0.3333, 0.5, 0.2698], ["H", 0.5, 0.8333, 0.2698], ["H", 0.6667, 0.6667, 0.2698], ["H", 0.6667, 0.1667, 0.2698], ["H", 0.8333, 0.5, 0.2698], ["H", 0.0, 0.8333, 0.2698], ["H", 1.0, 0.3333, 0.2698], ["O", 0.3624, 0.8587, 0.9004], ["Hf", 0.3854, 0.0442, 0.8837], ["Sc", 0.7108, 0.6908, 0.9338], ["O", 0.6849, 0.7962, 0.7783], ["Sc", 0.0132, 0.8707, 0.8741], ["O", 0.6555, 0.0041, 0.9046], ["O", 0.8368, 0.3382, 0.9033], ["Hf", 0.6862, 0.3496, 0.8806], ["O", 0.49, 0.5026, 0.67], ["O", 0.2321, 0.21, 0.7862], ["O", 0.372, 0.5122, 0.7891], ["O", 0.6328, 0.6625, 0.7228], ["Hf", 0.9409, 0.5854, 0.8281], ["N", 0.0237, 0.5257, 0.9572], ["Sc", 0.414, 0.8704, 0.8137], ["N", 0.0731, 0.369, 0.785], ["O", 0.7639, 0.3989, 0.7293], ["Hf", 0.2208, 0.6991, 0.8734], ["Sc", 0.4922, 0.6706, 0.7596], ["O", 0.1445, 0.2948, 0.6708], ["O", 0.5918, 0.142, 0.8596], ["O", 0.1419, 0.6794, 0.8019], ["Hf", 0.7141, 0.0288, 0.8584], ["Sc", 0.6977, 0.6781, 0.8682], ["O", 0.8837, 0.0478, 0.7889], ["N", 0.168, 0.2201, 0.7259], ["Sc", 0.4781, 0.6592, 0.6924], ["Hf", 0.224, 0.3689, 0.7587], ["O", 0.8164, 0.1476, 0.6724], ["O", 0.4481, 0.0768, 0.7891], ["N", 0.3342, 0.1978, 0.9568], ["Hf", 0.4908, 0.3481, 0.9316], ["O", 0.072, 0.2146, 0.8982], ["O", 0.046, 0.7073, 0.87], ["O", 0.5558, 0.3493, 0.7912], ["O", 0.888, 0.6823, 0.7246], ["Sc", 0.018, 0.3498, 0.8795], ["O", 0.5196, 0.5273, 0.848], ["O", 0.7363, 0.8648, 0.8492], ["O", 0.1872, 0.8175, 0.724], ["O", 0.0089, 0.5035, 0.6716], ["Hf", 0.68, 0.1595, 0.9346], ["N", 0.5333, 0.2044, 0.9095], ["O", 0.8993, 0.1907, 0.8489], ["O", 0.776, 0.9798, 0.7252], ["N", 0.6888, 0.5085, 0.9043], ["O", 0.8987, 0.5343, 0.7836], ["Hf", 0.0448, 0.716, 0.7615], ["Hf", 0.2016, 0.1901, 0.8683], ["O", 0.9847, 0.9899, 0.6691], ["Hf", 0.6243, 0.9803, 0.6966], ["O", 0.1617, 0.3259, 0.9587], ["N", 0.7345, 0.2243, 0.7772], ["Hf", 0.9188, 0.3798, 0.7602], ["Sc", 0.4921, 0.1789, 0.6909], ["Sc", 0.2552, 0.0415, 0.8138], ["O", 0.355, 0.3535, 0.901], ["O", 0.3521, 0.6842, 0.9579], ["Sc", 0.6229, 0.2083, 0.8156], ["Sc", 0.812, 0.8135, 0.7433], ["O", 0.5259, 0.9933, 0.9574], ["Hf", 0.702, 0.5237, 0.7029], ["Hf", 0.3184, 0.3413, 0.6955], ["N", 0.2029, 0.5345, 0.897], ["Sc", 0.8484, 0.8642, 0.8108], ["N", 0.1992, 0.0401, 0.8962], ["Hf", 0.1774, 0.6599, 0.6961], ["Hf", 0.152, 0.1534, 0.9359], ["O", 0.6806, 0.3368, 0.9585], ["Hf", 0.5746, 0.2573, 0.7539], ["Sc", 0.8536, 0.5077, 0.9382], ["O", 0.0131, 0.0041, 0.9595], ["O", 0.4322, 0.8108, 0.7119], ["Sc", 0.4269, 0.3862, 0.8158], ["O", 0.5098, 0.0296, 0.6675], ["N", 0.0711, 0.0345, 0.8371], ["O", 0.0551, 0.4999, 0.8464], ["O", 0.841, 0.6616, 0.9597], ["N", 0.4607, 0.8344, 0.7718], ["N", 0.5799, 0.0875, 0.7284], ["Hf", 0.5074, 0.8235, 0.9295], ["O", 0.0638, 0.5606, 0.7342], ["O", 0.3014, 0.9267, 0.8439], ["Sc", 0.1793, 0.0649, 0.749], ["O", 0.8462, 0.7993, 0.8994], ["O", 0.9335, 0.8053, 0.7778], ["O", 0.6285, 0.8302, 0.6689], ["O", 0.8573, 0.7127, 0.8383], ["O", 0.3657, 0.1119, 0.7331], ["O", 0.002, 0.9574, 0.7239], ["Sc", 0.0308, 0.1918, 0.8139], ["Sc", 0.9962, 0.8258, 0.6897], ["N", 0.6237, 0.0037, 0.8177], ["O", 0.8208, 0.6691, 0.6693], ["O", 0.3504, 0.6902, 0.8427], ["O", 0.5396, 0.6899, 0.9019], ["O", 0.541, 0.5178, 0.9581], ["N", 0.3429, 0.5101, 0.7252], ["O", 0.2159, 0.3639, 0.8433], ["O", 0.1415, 0.7921, 0.6684], ["O", 0.2026, 0.9178, 0.7748], ["O", 0.7646, 0.4078, 0.8385], ["Hf", 0.6883, 0.0134, 0.7743], ["O", 0.9386, 0.2727, 0.7238], ["Sc", 0.3781, 0.524, 0.878], ["Sc", 0.2013, 0.533, 0.8143], ["Sc", 0.8474, 0.3386, 0.6925], ["O", 0.8304, 0.179, 0.9596], ["O", 0.3069, 0.6361, 0.6674], ["O", 0.653, 0.8197, 0.957], ["Sc", 0.182, 0.5059, 0.9422], ["Hf", 0.9781, 0.122, 0.7028], ["N", 0.6787, 0.3514, 0.6729], ["Hf", 0.3825, 0.9317, 0.7449], ["O", 0.3746, 0.209, 0.8439], ["O", 0.3399, 0.1909, 0.6694], ["O", 0.5146, 0.3583, 0.7189]]}, "definitions": "The barrier for holes is the channel's valence edge less the insulator's, and that for electrons is the insulator's conduction edge less the channel's. By our own rule, the glass's valence edge passes over one filled level for every 20 anions, which in oxides usually puts it 0.2 to 0.7 eV under the highest, and with nitrogen can put it further. Its conduction edge passes over up to as many empty levels that are spread over fewer than ten atoms.", "run_times": ["r²SCAN and HSE06 on the channel's crystal (4 atoms): 11 s on 16 vCPUs (Intel Xeon).", "melt, quench and vibrations of the glass with PET-MAD, 6 runs (104 atoms): 1,824 to 4,767 s each on 4 vCPUs (AMD EPYC).", "r²SCAN relaxation of the glass in the DFT code, 6 runs (104 atoms): 201 to 849 s each on 16 vCPUs (AMD EPYC, Intel Xeon).", "levels of the glass in the DFT code, once with HSE06 and twice with dielectric-dependent PBE0, 6 runs (104 atoms): 426 to 971 s each on 16 vCPUs (AMD EPYC, Intel Xeon).", "melt and quench of the insulator on the channel with PET-MAD, 10 runs (285 atoms): 771 to 1,840 s each on 16 vCPUs (AMD EPYC, Intel Xeon).", "r²SCAN relaxation of the stack in the DFT code, 10 runs (375 atoms): 482 to 1,210 s each on 16 vCPUs (AMD EPYC, Intel Xeon)."]}